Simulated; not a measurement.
{"material": "amorphous SiO₂/largely crystalline HfO₂ with an oxide layer of 50% Ca and 50% Mg", "family": "dipole layers between amorphous silica and largely crystalline hafnia", "design": {"dopant": "Mg", "codopant": "Ca", "share": 50}, "added_cations_1e14_per_cm2": {"Ca": 3.63, "Mg": 3.63}, "method": "Learned potentials made this structure. NEP89 quenched the two films, and PET-MAD relaxed them, and then, with every mass set to 25 u, melted the middle of the stack at 5000 K, held it at 3200 K for 4.5 ps, cooled it to 1400 K in 9 ps and then to 100 K, and relaxed it. r²SCAN at 500 eV (PAW, Γ point, dipole correction) then relaxed it for up to 12 steps, towards 0.12 eV/Å. Atoms tagged 0 stayed where the potentials put them, and those tagged 2 moved as one body. The undoped stacks' and crystalline oxides' values were calculated beforehand in the DFT code, with the same PAW files. A threshold shift is the vacuum step of a blank, which is the same stack with a layer of HfO₂, less this stack's.", "check_against_measurements": "This method missed its check: for six elements, differences between mean shifts were 0.32 V off, where 0.25 was allowed and predicting no change gives 0.44. That supports a large change's direction, and not its size. The other quantities are unchecked. No measured shift was compared for Ca.", "limits": "There is no silicon channel, gate metal or fixed charge, and the layer was put at the interface by hand. The potentials have no explicit long-range electrostatics. PET-MAD's energies favour large dipoles more than r²SCAN's do, so it probably exaggerates differences between layers. The slab's free faces can set its gap. The melt's height is fixed by an assumed volume for each oxide, which the added thickness mostly repeats.", "note": "This is one small glass. Its step scatters from glass to glass by 0.6 to 1.2 V, depending on the layer, so only the mean of many is a prediction. A state's shares are as the DFT code divides it among the atoms, and another division would give other shares.", "zero_of_the_shifts": "The blank only adds HfO₂ to HfO₂, which should shift nothing, yet its vacuum step lies 0.26 ± 0.05 V from that of the stack with no layer, for an unknown cause. So the zero of these shifts is unsure by about that much, and those from the blank were mostly more negative than the measured ones.", "threshold_shift_of_all_cells_V": {"mean": -0.598, "standard_error": 0.076, "cells": 128, "mean_from_the_stack_with_no_layer": -0.333}, "r2SCAN": {"vacuum_step_hafnia_less_silica_eV": -0.798, "slab_gap_eV": 4.264, "highest_filled_state_shares": {"O": 0.94, "Si": 0.01, "Hf": 0.03, "Mg": 0.01, "Ca": 0.02}, "lowest_empty_state_shares": {"O": 0.39, "Si": 0.0, "Hf": 0.6, "Mg": 0.0, "Ca": 0.0}, "threshold_shift_V": -0.373, "largest_force_left_eV_per_angstrom": 0.536, "dopants": {"Ca": {"effective_coordination_number": 4.71, "oxygen_bond_angstrom": 2.366, "share_of_its_oxygens_on_Si": 0.67, "share_of_its_oxygens_on_Hf": 0.5}, "Mg": {"effective_coordination_number": 4.16, "oxygen_bond_angstrom": 2.029, "share_of_its_oxygens_on_Si": 0.54, "share_of_its_oxygens_on_Hf": 0.46}}, "Si_O_Si_bridges": 42, "oxygens_on_one_Si": 13, "O_O_bonds": 0}, "structure_from_the_learned_potentials": {"cell_angstrom": [10.5, 10.5, 28.0], "elements": "O O O O O Si Si O O O O O O O Si O O Si O O O Si Si Si Si O O Si O O O Si O Si O O O O O O O Si O O O Si O Si O O Si Si O O Si O Si O O Si Si O O O Si O Si O O Si O Si Hf Hf Hf Hf Hf O O O O Hf O O Hf O Hf Hf Hf O O O O Hf O Hf O O O O O O O O O O O O O O O Hf Hf O Hf O Hf O O O Hf O Hf O O O O Hf O Hf O Hf Hf Hf O O O O O O O O O Hf Mg Ca O Mg Ca O O O O O Mg O O Ca Mg Ca", "tags": "1110111100111110000111101000101100000110110110000100000100101100011000012121212121222121221112221112222122112112122122121111221111112122122122111111111111111111", "positions_angstrom": [[2.486, 8.718, 12.926], [2.044, 7.377, 10.281], [2.294, 4.81, 9.955], [6.349, 4.383, 5.686], [7.152, 8.889, 9.255], [2.755, 6.065, 10.904], [6.903, 1.172, 15.319], [4.301, 6.455, 10.742], [3.03, 7.819, 6.038], [0.044, 4.913, 8.416], [10.237, 0.348, 9.869], [8.61, 7.259, 11.819], [9.199, 1.704, 12.048], [6.488, 5.59, 11.791], [2.158, 9.97, 12.005], [4.617, 9.996, 6.206], [5.6, 1.878, 5.692], [1.66, 4.864, 8.473], [2.139, 3.711, 7.44], [3.271, 3.616, 14.333], [6.398, 8.161, 11.385], [7.937, 5.996, 12.638], [2.418, 8.669, 9.34], [7.954, 4.515, 5.95], [5.845, 6.761, 10.822], [3.749, 8.804, 8.387], [10.024, 2.492, 7.372], [2.183, 3.877, 5.819], [6.412, 2.719, 10.008], [4.959, 3.397, 7.765], [0.557, 10.308, 12.275], [2.22, 4.137, 13.215], [3.728, 3.622, 5.389], [8.817, 10.15, 6.086], [9.662, 0.844, 5.354], [1.021, 2.878, 5.224], [1.15, 9.013, 8.385], [8.59, 4.574, 12.274], [6.472, 6.437, 9.319], [2.187, 6.271, 7.877], [0.668, 4.201, 13.674], [3.569, 2.197, 11.529], [5.723, 0.973, 8.165], [9.498, 8.416, 9.824], [2.51, 9.84, 10.438], [6.803, 7.678, 8.237], [1.872, 5.429, 5.411], [10.202, 9.527, 8.869], [5.679, 7.827, 7.068], [3.146, 0.766, 12.328], [5.149, 3.364, 6.138], [10.038, 2.383, 5.744], [9.385, 9.998, 7.587], [8.171, 4.303, 7.565], [5.798, 0.552, 6.583], [3.897, 2.037, 9.929], [9.48, 3.697, 8.314], [8.848, 3.365, 5.204], [1.237, 1.499, 17.108], [4.233, 8.568, 6.873], [8.044, 8.488, 10.705], [9.202, 3.405, 9.86], [7.244, 10.468, 6.203], [8.555, 5.945, 5.434], [9.135, 7.288, 6.153], [4.877, 2.73, 12.277], [5.247, 2.317, 8.984], [8.223, 7.359, 7.512], [0.26, 7.228, 6.33], [1.817, 6.752, 6.366], [8.934, 8.699, 5.351], [9.764, 0.354, 11.422], [0.994, 1.367, 22.36], [2.705, 6.58, 17.386], [3.589, 3.117, 21.275], [2.464, 10.188, 17.327], [8.837, 6.617, 21.252], [2.39, 10.08, 15.314], [2.472, 4.865, 20.979], [3.804, 10.187, 19.078], [7.717, 4.868, 20.967], [2.475, 3.118, 17.523], [4.96, 3.121, 22.748], [7.402, 10.111, 22.785], [6.254, 1.365, 22.371], [1.054, 10.122, 18.799], [3.59, 6.618, 21.272], [5.184, 4.648, 18.695], [8.835, 10.116, 21.251], [2.146, 3.114, 22.796], [6.308, 2.952, 18.526], [1.339, 8.331, 16.96], [9.312, 5.078, 16.796], [6.254, 4.866, 22.368], [10.204, 3.116, 22.727], [0.998, 4.864, 22.362], [8.811, 1.347, 17.393], [8.386, 9.88, 11.622], [9.122, 3.283, 19.06], [4.999, 1.373, 20.79], [4.999, 8.367, 20.788], [7.403, 6.617, 22.783], [2.145, 6.617, 22.789], [3.742, 1.472, 17.028], [7.718, 8.366, 20.964], [10.246, 1.37, 20.77], [2.699, 6.593, 15.383], [1.128, 3.186, 18.991], [10.247, 8.371, 20.772], [6.656, 5.33, 17.578], [7.974, 10.408, 15.267], [6.256, 8.364, 22.367], [8.069, 6.631, 17.262], [7.402, 3.118, 22.785], [0.998, 8.368, 22.359], [3.785, 8.432, 17.238], [3.587, 10.12, 21.271], [4.958, 10.12, 22.743], [5.912, 1.098, 14.042], [2.144, 10.117, 22.792], [5.119, 8.529, 18.687], [9.1, 9.995, 19.127], [5.188, 1.318, 18.557], [6.658, 8.13, 17.454], [10.205, 6.618, 22.726], [4.958, 6.618, 22.748], [3.836, 4.756, 17.242], [0.022, 8.385, 18.593], [3.809, 3.023, 19.146], [1.796, 8.185, 14.767], [6.378, 10.185, 18.97], [10.469, 4.848, 18.604], [8.835, 3.118, 21.252], [10.348, 1.428, 18.634], [2.471, 1.369, 20.977], [10.246, 4.865, 20.774], [7.221, 2.772, 15.472], [2.473, 8.37, 20.979], [4.997, 4.871, 20.789], [0.044, 7.333, 14.571], [10.202, 10.122, 22.725], [7.718, 1.366, 20.974], [4.167, 6.612, 19.064], [7.836, 10.037, 17.465], [10.094, 3.428, 12.018], [8.719, 8.516, 14.106], [7.67, 6.398, 14.166], [0.235, 5.388, 15.262], [3.699, 1.219, 14.58], [2.554, 5.58, 12.438], [9.017, 6.611, 19.03], [1.158, 6.598, 18.818], [2.205, 3.053, 11.926], [1.326, 4.782, 16.951], [7.549, 4.187, 10.484], [9.156, 8.419, 17.009], [6.186, 0.712, 16.748], [5.595, 3.9, 14.105], [7.91, 3.226, 17.342], [6.778, 1.289, 11.904]]}, "structure_after_r2SCAN": {"cell_angstrom": [10.5, 10.5, 28.0], "elements": "O O O O O Si Si O O O O O O O Si O O Si O O O Si Si Si Si O O Si O O O Si O Si O O O O O O O Si O O O Si O Si O O Si Si O O Si O Si O O Si Si O O O Si O Si O O Si O Si Hf Hf Hf Hf Hf O O O O Hf O O Hf O Hf Hf Hf O O O O Hf O Hf O O O O O O O O O O O O O O O Hf Hf O Hf O Hf O O O Hf O Hf O O O O Hf O Hf O Hf Hf Hf O O O O O O O O O Hf Mg Ca O Mg Ca O O O O O Mg O O Ca Mg Ca", "tags": "1110111100111110000111101000101100000110110110000100000100101100011000012121212121222121221112221112222122112112122122121111221111112122122122111111111111111111", "positions_angstrom": [[2.723, 8.69, 12.503], [2.065, 7.411, 10.257], [2.291, 4.834, 9.939], [6.349, 4.383, 5.686], [7.126, 8.96, 9.142], [2.791, 6.094, 10.854], [7.086, 1.071, 14.728], [4.335, 6.463, 10.607], [3.03, 7.819, 6.038], [0.044, 4.913, 8.416], [10.301, 0.389, 9.804], [8.454, 7.503, 11.854], [9.384, 1.834, 11.992], [6.221, 6.123, 12.333], [2.179, 10.045, 11.865], [4.617, 9.996, 6.206], [5.6, 1.878, 5.692], [1.66, 4.864, 8.473], [2.139, 3.711, 7.44], [2.841, 3.584, 14.342], [6.287, 8.442, 11.244], [7.867, 6.202, 12.648], [2.42, 8.713, 9.323], [7.954, 4.515, 5.95], [5.794, 6.958, 10.97], [3.749, 8.804, 8.387], [10.024, 2.492, 7.372], [2.183, 3.877, 5.819], [6.395, 2.909, 9.928], [4.959, 3.397, 7.765], [0.551, 10.241, 12.212], [2.037, 4.093, 13.018], [3.728, 3.622, 5.389], [8.817, 10.15, 6.086], [9.662, 0.844, 5.354], [1.021, 2.878, 5.224], [1.15, 9.013, 8.385], [8.295, 4.832, 11.913], [6.589, 6.464, 9.493], [2.187, 6.271, 7.877], [0.469, 4.342, 13.261], [3.553, 2.275, 11.487], [5.723, 0.973, 8.165], [9.434, 8.468, 9.819], [2.455, 9.981, 10.287], [6.803, 7.678, 8.237], [1.872, 5.429, 5.411], [10.202, 9.527, 8.869], [5.679, 7.827, 7.068], [3.122, 0.831, 12.208], [5.149, 3.364, 6.138], [10.038, 2.383, 5.744], [9.385, 9.998, 7.587], [8.171, 4.303, 7.565], [5.798, 0.552, 6.583], [3.937, 2.092, 9.917], [9.48, 3.697, 8.314], [8.848, 3.365, 5.204], [1.39, 1.494, 16.455], [4.233, 8.568, 6.873], [7.947, 8.694, 10.655], [9.108, 3.45, 9.83], [7.244, 10.468, 6.203], [8.555, 5.945, 5.434], [9.135, 7.288, 6.153], [4.711, 2.893, 12.406], [5.258, 2.328, 8.97], [8.223, 7.359, 7.512], [0.26, 7.228, 6.33], [1.817, 6.752, 6.366], [8.934, 8.699, 5.351], [9.805, 0.459, 11.347], [1.174, 1.389, 21.734], [2.899, 6.593, 16.909], [3.769, 3.139, 20.649], [2.646, 10.233, 16.776], [9.017, 6.639, 20.626], [2.641, 10.058, 14.785], [2.652, 4.888, 20.354], [3.99, 10.235, 18.484], [7.898, 4.89, 20.341], [2.589, 3.166, 16.746], [5.14, 3.143, 22.122], [7.582, 10.133, 22.159], [6.434, 1.387, 21.745], [1.201, 10.124, 18.175], [3.77, 6.641, 20.646], [5.387, 4.635, 18.065], [9.015, 10.139, 20.625], [2.326, 3.136, 22.17], [6.518, 2.989, 17.865], [1.592, 8.237, 16.414], [9.412, 4.966, 16.267], [6.434, 4.889, 21.742], [10.384, 3.138, 22.101], [1.178, 4.886, 21.736], [8.976, 1.383, 16.828], [8.394, 10.084, 11.489], [9.291, 3.301, 18.481], [5.179, 1.395, 20.164], [5.18, 8.389, 20.162], [7.583, 6.639, 22.157], [2.325, 6.639, 22.163], [3.905, 1.502, 16.478], [7.898, 8.388, 20.338], [10.426, 1.392, 20.144], [3.386, 6.599, 14.895], [1.294, 3.229, 18.259], [10.427, 8.393, 20.146], [6.692, 5.367, 16.719], [8.266, 10.417, 14.811], [6.436, 8.386, 21.741], [8.178, 6.63, 16.424], [7.582, 3.14, 22.159], [1.178, 8.39, 21.734], [3.981, 8.492, 16.677], [3.767, 10.142, 20.645], [5.138, 10.142, 22.117], [6.136, 0.677, 13.489], [2.324, 10.14, 22.166], [5.328, 8.575, 18.087], [9.275, 9.987, 18.516], [5.368, 1.363, 17.971], [6.867, 8.14, 16.879], [10.385, 6.64, 22.1], [5.138, 6.64, 22.122], [4.065, 4.696, 16.569], [0.184, 8.35, 17.993], [3.987, 3.082, 18.508], [2.251, 8.118, 14.331], [6.554, 10.212, 18.393], [10.601, 4.902, 18.02], [9.016, 3.14, 20.626], [10.53, 1.47, 18.011], [2.651, 1.391, 20.351], [10.427, 4.887, 20.148], [7.358, 2.678, 14.717], [2.654, 8.393, 20.353], [5.177, 4.894, 20.163], [0.497, 7.308, 14.086], [10.382, 10.145, 22.099], [7.898, 1.388, 20.348], [4.348, 6.603, 18.438], [8.031, 10.037, 16.894], [9.876, 3.64, 11.749], [9.334, 8.761, 13.753], [8.136, 6.472, 14.23], [0.209, 5.488, 14.807], [4.118, 1.216, 14.195], [2.66, 5.53, 12.378], [9.196, 6.623, 18.344], [1.356, 6.625, 18.344], [2.125, 3.051, 11.755], [1.502, 5.002, 16.371], [7.462, 4.51, 9.972], [9.374, 8.424, 16.351], [6.34, 0.701, 16.172], [4.822, 4.854, 14.357], [8.098, 3.241, 16.62], [6.975, 2.01, 11.976]]}, "run_times": ["melt and quench of 2 cells with the learned potential PET-MAD, 64 runs (160 atoms): 2,110 to 10,808 s each on 4 vCPUs (AMD EPYC, Intel Xeon).", "r²SCAN relaxation, 128 runs (160 atoms): 82 to 822 s each on 16 vCPUs (AMD EPYC, Intel Xeon).", "HSE06 single point, 4 runs (160 atoms): 378 to 899 s each on 16 vCPUs (AMD EPYC, Intel Xeon)."]}